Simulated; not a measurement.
{"formula": "BiVO4", "space_group": "C2", "property": "Raman spectrum", "method": {"name": "harmonic modes at Γ, from force constants, Born charges and Raman tensors by perturbation theory in r²SCAN, with Placzek's formula for a powder's areas at 532 nm and 300 K, off resonance", "program": "The DFT code, with our own scripts for the modes, their symmetries and their areas", "known_error": "In our tests on 40 insulators, half of 110 measured Raman lines were met within 1.4%, and nine in ten within 7%; the line of largest area was the one that is measured strongest in 8 of 10 crystals (whose spectra we took from memory), and no efficiency was set against a measured one."}, "notes": ["Strongest means of largest area. Widths aren't calculated, and a narrow line may stand taller.", "Only a few kinds of bond are examined in naming a mode's motion, so it may also stretch others.", "The vibrations are calculated without spin–orbit coupling, which can shift them with such heavy atoms.", "Stability away from Γ wasn't calculated.", "The remaining notes are on the crystal's structure and ground state.", "With spin–orbit coupling a gap in r²SCAN is usually too narrow, so it needn't be nearer the real one than the gap without."], "caution": "Some of these results are doubtful; see the notes after them.", "values": {"lines_allowed_by_symmetry": 15, "strongest_line_cm-1": 408, "strongest_line_percent_of_area": 28, "strongest_line_efficiency_1e-9_per_cm_per_sr": 490, "total_efficiency_1e-9_per_cm_per_sr": 1700, "lines": [{"frequency_cm-1": 129, "symmetry": "B", "area_percent_of_strongest": 18, "kinetic_energy_and_motion": "O 45%, Bi 35%, V 21%; shifts VO₄ groups"}, {"frequency_cm-1": 141, "symmetry": "B", "area_percent_of_strongest": 9, "kinetic_energy_and_motion": "O 54%, Bi 27%, V 19%"}, {"frequency_cm-1": 164, "symmetry": "A", "area_percent_of_strongest": 19, "kinetic_energy_and_motion": "O 49%, Bi 27%, V 24%"}, {"frequency_cm-1": 179, "symmetry": "B", "area_percent_of_strongest": 4, "kinetic_energy_and_motion": "O 96%; turns VO₄ groups"}, {"frequency_cm-1": 232, "symmetry": "B", "area_percent_of_strongest": 8, "kinetic_energy_and_motion": "O 82%; turns VO₄ groups"}, {"frequency_cm-1": 273, "symmetry": "A", "area_percent_of_strongest": 12, "kinetic_energy_and_motion": "O 98%; bends VO₄ groups"}, {"frequency_cm-1": 285, "symmetry": "A", "area_percent_of_strongest": 56, "kinetic_energy_and_motion": "O 80%; turns VO₄ groups"}, {"frequency_cm-1": 355, "symmetry": "B", "area_percent_of_strongest": 4, "kinetic_energy_and_motion": "O 77%, V 23%; bends VO₄ groups"}, {"frequency_cm-1": 371, "symmetry": "A", "area_percent_of_strongest": 15, "kinetic_energy_and_motion": "O 86%; bends VO₄ groups"}, {"frequency_cm-1": 408, "symmetry": "A", "area_percent_of_strongest": 100, "kinetic_energy_and_motion": "O 98%; bends VO₄ groups"}, {"frequency_cm-1": 442, "symmetry": "B", "area_percent_of_strongest": 2, "kinetic_energy_and_motion": "O 74%, V 25%; bends VO₄ groups"}, {"frequency_cm-1": 727, "symmetry": "B", "area_percent_of_strongest": 7, "kinetic_energy_and_motion": "O 67%, V 33%; stretches V–O antisymmetrically"}, {"frequency_cm-1": 770, "symmetry": "A", "area_percent_of_strongest": 10, "kinetic_energy_and_motion": "O 71%, V 29%; stretches V–O antisymmetrically"}, {"frequency_cm-1": 797, "symmetry": "B", "area_percent_of_strongest": 4, "kinetic_energy_and_motion": "O 66%, V 33%; stretches V–O antisymmetrically"}, {"frequency_cm-1": 861, "symmetry": "A", "area_percent_of_strongest": 84, "kinetic_energy_and_motion": "O 97%; stretches V–O symmetrically"}], "optical_modes_by_where_symmetry_allows_them": {"Raman and infrared": "7A + 8B"}, "mean_electronic_permittivity": 4.53}, "structure": {"cell": {"a": 7.734, "b": 5.485, "c": 5.263, "beta": 123.84}, "sites": [["Bi", "2a", 0, 0, 0], ["V", "2b", 0, 0.4327, 0.5], ["O", "4c", 0.1212, 0.2621, 0.8354], ["O", "4c", 0.193, 0.6101, 0.5433]], "relaxed_in": "r²SCAN", "starting_structure": "a calculated one from the Materials Project"}, "ground_state": {"method": "r²SCAN", "program": "dft", "energy_above_hull_meV_per_atom": 51, "magnetic_order": "none"}, "notes_on_the_results": {"notes": ["The line at 861 cm⁻¹ is 84% as strong as the strongest, so a small error could make them change places.", "In the vibration at 408 cm⁻¹, with the largest move of an atom taken as 0.1 Å, the first-order changes of length include −0.08 to +0.10 Å for Bi–O (2.14 to 2.33 Å long, and changing most at 2.33).", "For the three strongest lines, the sites with at least 15% of the kinetic energy are: O2 (51%) and O1 (47%) in the A line at 408 cm⁻¹; O2 (66%) and O1 (31%) in the A line at 861 cm⁻¹; O2 (48%) and O1 (32%) in the A line at 285 cm⁻¹. An element's sites are numbered in the structure's order.", "Polar modes are given at their transverse frequencies, with only the Raman area that is scattered within about 15 cm⁻¹ of those. Their longitudinal and oblique waves scatter at other frequencies, up to 922 cm⁻¹, and are left out of the lines, the total and the shares.", "The remaining notes are on the crystal's structure and ground state.", "The crystal lies 51 meV per atom above another structure of this formula, one from the Materials Project in space group I4_1/a.", "Without spin–orbit coupling, a wide gap in r²SCAN of an oxide of Bi is typically within about 10% of the measured edge of absorption."]}, "run_times": {"this_property": ["r²SCAN DFPT Γ-point phonons, permittivity and Born charges with their ground state (6 atoms, 100 k-points, further k-points of its own for the field's response): 8 s on 16 vCPUs (AMD EPYC).", "r²SCAN DFPT Raman tensors and χ⁽²⁾ with their ground state (6 atoms, 48 k-points, 5×5×5 k-mesh for the density and further k-points of its own for the field's response): 30 s on 16 vCPUs (Intel Xeon).", "Together these used 10 vCPU-minutes."]}}